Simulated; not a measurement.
{"material": "Ir(111) on HfSiO₄(101) (zircon structure)", "family": "metal films on oxides and halides", "design": {"metal": "Ir(111)", "substrate": "HfSiO4(101)"}, "interface": "Ir(111) on HfSiO₄(101) (zircon structure)", "metal_structure": "fcc", "model": "A clean film on a clean face, at 0 K. It is strained to a common cell with at least six of its atoms to a layer, and never to a smaller one or a multiple of that, even where the two lattices match, so it usually meets the face at many different sites. The work of adhesion is the work to part them, or twice the metal's surface energy if that is less. The contact angle follows from it by the Young–Dupré equation.", "method": "r²SCAN+rVV10 with PAW at 450 eV, in the DFT code. The learned potential PET-MAD searched for the face's reconstruction and the film's placing, and DFT relaxed the lowest that it found, with the ceramic's lower half held and the film's outer layers rigid. There is no dipole correction. Each material's crystal and surface energy, and an insulator's band edges, were calculated once beforehand, and aren't among this design's timed runs.", "check_against_measurements": {"summary": "The work of adhesion was compared with published wetting, mostly read at second hand (Harding 1970, Ogino 1973, Li 1992, Gladkikh 2015, and others). Nearly all is of liquid drops, whose works were divided by 0.78, the median ratio of the liquids' measured tensions to the calculated surface energies. On 46 pairs, changes were 0.73 J/m² off, against 0.84 for predicting none, but changes of substrate alone were no better than predicting none, and Fe, Co and Ni on silica came out about 1 J/m² too low. So the least change is supported only for a change of metal. A single contact angle, fitted to all pairs, does better, at 0.60. Pairs that reacted in the laboratory were left out, though some are allowed here, such as Ti on MgO. The angle was not scored, and the height and the barrier are unchecked. Three pairs that were found later, on Y₂O₃ and BaTiO₃, were missed by 0.4 to 0.6 J/m², and leave those figures nearly as they are. Only 16 of the listed crystals were compared, so the rest are unchecked, as are films of Sb, Bi and compounds.", "properties": {"work of adhesion": {"bar": "missed, with an error in a change of 0.73 J/m² where at most 0.45 was allowed, and 73% of signs right where 80% were needed", "least_change_taken_as_resolved": "0.8 J/m²"}}, "failed": {"a work of adhesion's change between two substrates": "an error in a change of 0.68 J/m², against a bar of 0.45 and 0.60 for predicting no change"}}, "work_of_adhesion_J_per_m2": 1.17, "work_to_part_J_per_m2": 1.17, "work_to_part_before_sides_relax_J_per_m2": 1.44, "work_to_part_by_PET_MAD_J_per_m2": 0.75, "contact_angle_degrees": 127, "metal_surface_energy_J_per_m2": 2.91, "ceramic_surface_energy_mean_of_both_faces_J_per_m2": 2.01, "first_layer_above_highest_ceramic_atom_angstrom": 2.32, "first_layer_to_nearest_ceramic_atom": {"Ir–Hf": {"least_angstrom": 2.71, "mean_angstrom": 3.35}, "Ir–O": {"least_angstrom": 2.18, "mean_angstrom": 2.98}, "Ir–Si": {"least_angstrom": 3.35, "mean_angstrom": 3.95}}, "in_the_top_angstrom_of_a_cell_of_the_bare_face": "4 O, 1 Hf and 1 Si", "area_angstrom2": 87.4, "film_principal_strains": [0.0252, -0.0437], "angle_as_laid_between_film_shortest_in_plane_bond_and_face_shortest_repeat_degrees": 0.0, "k_mesh": [5, 2, 1], "electron_barrier_with_HSE06_edges_eV": 4.69, "ceramic_HSE06_gap_on_its_mesh_eV": 7.3, "barrier_range_over_the_middle_atoms_eV": 1.07, "barrier_definition": "The bulk's HSE06 conduction edge, lined up on the electrostatic potential at the slab's middle atoms, less the slab's r²SCAN+rVV10 Fermi level. The range is the span of those atoms' line-ups. That span is between single sites of a thin, relaxed slab, and isn't the mean's error. In 173 test designs the innermost atoms alone moved the mean by at most about 0.25 eV.", "bulk_HSE06_and_r2SCAN_edges_seconds_on_16_CPUs": 36, "structure_relaxed_by_PET_MAD": {"cell_angstrom": [[5.518, 0.0, 0.0], [0.684, 15.834, 0.0], [0.0, 0.0, 27.5]], "elements": ["Hf", "Hf", "Hf", "O", "O", "O", "O", "O", "O", "O", "O", "O", "O", "O", "O", "Si", "Si", "Si", "Si", "Si", "Si", "O", "O", "O", "O", "O", "O", "O", "O", "O", "O", "O", "O", "Hf", "Hf", "Hf", "Hf", "Hf", "Hf", "O", "O", "O", "O", "O", "O", "O", "O", "O", "O", "O", "O", "Si", "Si", "Si", "Si", "Si", "Si", "O", "O", "O", "O", "O", "O", "O", "O", "O", "O", "O", "O", "Hf", "Hf", "Hf", "Ir", "Ir", "Ir", "Ir", "Ir", "Ir", "Ir", "Ir", "Ir", "Ir", "Ir", "Ir", "Ir", "Ir", "Ir", "Ir", "Ir", "Ir", "Ir", "Ir", "Ir", "Ir", "Ir", "Ir", "Ir", "Ir", "Ir", "Ir", "Ir", "Ir", "Ir", "Ir", "Ir", "Ir", "Ir", "Ir", "Ir", "Ir", "Ir", "Ir", "Ir", "Ir", "Ir", "Ir", "Ir", "Ir", "Ir", "Ir", "Ir", "Ir", "Ir", "Ir", "Ir", "Ir", "Ir", "Ir"], "positions_angstrom": [[0.787, 1.461, 5.626], [4.694, 6.739, 5.626], [3.083, 12.017, 5.626], [1.772, 3.197, 5.501], [5.679, 8.475, 5.501], [4.068, 13.753, 5.501], [3.321, 5.29, 5.5], [1.71, 10.568, 5.5], [4.933, 0.012, 5.5], [4.683, 2.662, 5.895], [3.071, 7.94, 5.895], [1.46, 13.218, 5.895], [2.343, 0.309, 6.289], [0.731, 5.587, 6.289], [4.638, 10.865, 6.289], [2.073, 4.594, 6.246], [0.462, 9.872, 6.246], [4.368, 15.15, 6.246], [4.738, 2.62, 7.476], [3.127, 7.898, 7.476], [1.516, 13.176, 7.476], [0.556, 1.631, 7.64], [4.463, 6.909, 7.64], [2.851, 12.187, 7.64], [2.191, 4.507, 7.919], [0.579, 9.785, 7.919], [4.486, 15.063, 7.919], [3.47, 2.039, 8.279], [1.858, 7.317, 8.279], [5.765, 12.595, 8.279], [4.924, 4.003, 8.279], [3.313, 9.281, 8.279], [1.701, 14.559, 8.279], [2.064, 0.515, 8.593], [0.452, 5.793, 8.593], [4.359, 11.071, 8.593], [3.152, 3.794, 9.671], [1.534, 9.078, 9.648], [5.443, 14.35, 9.648], [0.297, 0.317, 9.988], [4.202, 5.573, 9.988], [2.614, 10.838, 10.027], [1.766, 2.274, 10.014], [5.657, 7.527, 10.004], [4.052, 12.802, 9.997], [1.406, 5.073, 10.465], [5.365, 10.33, 10.306], [3.722, 15.607, 10.29], [4.68, 2.734, 10.668], [3.017, 7.923, 10.65], [1.425, 13.228, 10.633], [0.457, 1.714, 10.786], [4.355, 6.97, 10.789], [2.751, 12.261, 10.797], [1.598, 4.952, 12.11], [5.464, 10.256, 11.958], [3.823, 15.521, 11.937], [2.941, 4.028, 12.035], [1.244, 9.24, 11.983], [5.153, 14.552, 11.94], [0.535, 1.649, 12.376], [4.411, 6.892, 12.385], [2.818, 12.234, 12.393], [0.407, 4.25, 12.995], [4.169, 9.615, 12.654], [2.534, 14.914, 12.665], [3.385, 1.111, 12.633], [1.808, 6.334, 12.972], [5.714, 11.658, 12.682], [4.408, 2.792, 12.786], [2.811, 8.17, 12.74], [1.175, 13.43, 12.732], [8.416, 13.116, 15.426], [9.661, 15.391, 15.424], [8.617, 8.609, 15.474], [9.869, 10.869, 15.426], [5.62, 13.129, 15.439], [6.923, 15.381, 15.414], [7.496, 1.803, 15.415], [8.78, 4.062, 15.39], [10.057, 6.353, 15.377], [5.833, 8.608, 15.428], [7.115, 10.857, 15.426], [10.282, 1.773, 15.468], [5.997, 4.089, 15.182], [7.301, 6.352, 15.201], [7.026, 12.396, 17.609], [8.314, 14.648, 17.61], [7.228, 7.852, 17.578], [8.496, 10.142, 17.62], [9.786, 12.383, 17.636], [5.552, 14.655, 17.597], [6.158, 1.083, 17.628], [7.398, 3.362, 17.57], [8.694, 5.612, 17.58], [9.998, 7.858, 17.621], [5.747, 10.132, 17.619], [8.894, 1.094, 17.621], [10.189, 3.359, 17.565], [5.957, 5.601, 17.525], [5.658, 11.664, 19.786], [6.938, 13.926, 19.786], [5.856, 7.141, 19.786], [7.137, 9.403, 19.786], [8.417, 11.664, 19.786], [9.697, 13.926, 19.786], [4.775, 0.355, 19.786], [6.055, 2.617, 19.786], [7.336, 4.879, 19.786], [8.616, 7.141, 19.786], [9.896, 9.403, 19.786], [7.534, 0.355, 19.786], [8.814, 2.617, 19.786], [10.095, 4.879, 19.786], [8.351, 13.172, 22.0], [9.631, 15.434, 22.0], [8.55, 8.649, 22.0], [9.83, 10.911, 22.0], [5.592, 13.172, 22.0], [6.872, 15.434, 22.0], [7.468, 1.863, 22.0], [8.748, 4.125, 22.0], [10.028, 6.387, 22.0], [5.79, 8.649, 22.0], [7.07, 10.911, 22.0], [10.227, 1.863, 22.0], [5.989, 4.125, 22.0], [7.269, 6.387, 22.0]]}, "structure_relaxed_by_DFT": {"cell_angstrom": [[5.518, 0.0, 0.0], [0.684, 15.834, 0.0], [0.0, 0.0, 27.5]], "elements": ["Hf", "Hf", "Hf", "O", "O", "O", "O", "O", "O", "O", "O", "O", "O", "O", "O", "Si", "Si", "Si", "Si", "Si", "Si", "O", "O", "O", "O", "O", "O", "O", "O", "O", "O", "O", "O", "Hf", "Hf", "Hf", "Hf", "Hf", "Hf", "O", "O", "O", "O", "O", "O", "O", "O", "O", "O", "O", "O", "Si", "Si", "Si", "Si", "Si", "Si", "O", "O", "O", "O", "O", "O", "O", "O", "O", "O", "O", "O", "Hf", "Hf", "Hf", "Ir", "Ir", "Ir", "Ir", "Ir", "Ir", "Ir", "Ir", "Ir", "Ir", "Ir", "Ir", "Ir", "Ir", "Ir", "Ir", "Ir", "Ir", "Ir", "Ir", "Ir", "Ir", "Ir", "Ir", "Ir", "Ir", "Ir", "Ir", "Ir", "Ir", "Ir", "Ir", "Ir", "Ir", "Ir", "Ir", "Ir", "Ir", "Ir", "Ir", "Ir", "Ir", "Ir", "Ir", "Ir", "Ir", "Ir", "Ir", "Ir", "Ir", "Ir", "Ir", "Ir", "Ir", "Ir", "Ir"], "positions_angstrom": [[0.787, 1.461, 5.626], [4.694, 6.739, 5.626], [3.083, 12.017, 5.626], [1.772, 3.197, 5.501], [5.679, 8.475, 5.501], [4.068, 13.753, 5.501], [3.321, 5.29, 5.5], [1.71, 10.568, 5.5], [4.933, 0.012, 5.5], [4.683, 2.662, 5.895], [3.071, 7.94, 5.895], [1.46, 13.218, 5.895], [2.343, 0.309, 6.289], [0.731, 5.587, 6.289], [4.638, 10.865, 6.289], [2.073, 4.594, 6.246], [0.462, 9.872, 6.246], [4.368, 15.15, 6.246], [4.738, 2.62, 7.476], [3.127, 7.898, 7.476], [1.516, 13.176, 7.476], [0.556, 1.631, 7.64], [4.463, 6.909, 7.64], [2.851, 12.187, 7.64], [2.191, 4.507, 7.919], [0.579, 9.785, 7.919], [4.486, 15.063, 7.919], [3.47, 2.039, 8.279], [1.858, 7.317, 8.279], [5.765, 12.595, 8.279], [4.924, 4.003, 8.279], [3.313, 9.281, 8.279], [1.701, 14.559, 8.279], [2.064, 0.515, 8.593], [0.452, 5.793, 8.593], [4.359, 11.071, 8.593], [3.154, 3.793, 9.665], [1.54, 9.073, 9.64], [5.441, 14.347, 9.646], [0.283, 0.319, 9.979], [4.204, 5.568, 9.988], [2.615, 10.838, 10.031], [1.764, 2.274, 10.012], [5.654, 7.529, 9.999], [4.053, 12.803, 9.997], [1.394, 5.088, 10.462], [5.372, 10.335, 10.278], [3.699, 15.604, 10.29], [4.678, 2.738, 10.653], [3.016, 7.905, 10.638], [1.425, 13.232, 10.619], [0.45, 1.715, 10.776], [4.36, 6.962, 10.79], [2.751, 12.264, 10.799], [1.602, 4.953, 12.1], [5.468, 10.253, 11.922], [3.799, 15.522, 11.936], [2.945, 4.03, 12.007], [1.24, 9.229, 11.95], [5.132, 14.554, 11.933], [0.511, 1.641, 12.368], [4.416, 6.893, 12.391], [2.817, 12.259, 12.398], [0.414, 4.242, 12.984], [4.156, 9.636, 12.597], [2.506, 14.918, 12.676], [3.352, 1.117, 12.628], [1.819, 6.337, 12.966], [5.73, 11.648, 12.647], [4.397, 2.789, 12.777], [2.818, 8.188, 12.724], [1.148, 13.428, 12.723], [8.456, 13.116, 15.332], [9.714, 15.393, 15.335], [8.633, 8.619, 15.385], [9.902, 10.868, 15.325], [5.646, 13.135, 15.353], [6.961, 15.392, 15.312], [7.543, 1.806, 15.315], [8.821, 4.072, 15.308], [10.078, 6.368, 15.284], [5.85, 8.621, 15.333], [7.14, 10.873, 15.327], [10.327, 1.784, 15.372], [6.05, 4.088, 15.159], [7.332, 6.351, 15.157], [7.06, 12.401, 17.514], [8.341, 14.661, 17.516], [7.254, 7.862, 17.492], [8.523, 10.152, 17.528], [9.811, 12.396, 17.546], [5.582, 14.669, 17.508], [6.194, 1.09, 17.535], [7.428, 3.368, 17.473], [8.724, 5.623, 17.485], [10.03, 7.864, 17.526], [5.772, 10.142, 17.52], [8.92, 1.102, 17.523], [10.214, 3.361, 17.479], [5.972, 5.616, 17.439], [5.685, 11.674, 19.697], [6.965, 13.936, 19.697], [5.884, 7.15, 19.697], [7.164, 9.412, 19.697], [8.444, 11.674, 19.697], [9.724, 13.936, 19.697], [4.802, 0.364, 19.697], [6.082, 2.626, 19.697], [7.363, 4.888, 19.697], [8.643, 7.15, 19.697], [9.923, 9.412, 19.697], [7.561, 0.364, 19.697], [8.842, 2.626, 19.697], [10.122, 4.888, 19.697], [8.378, 13.182, 21.911], [9.658, 15.444, 21.911], [8.577, 8.658, 21.911], [9.857, 10.92, 21.911], [5.619, 13.182, 21.911], [6.899, 15.444, 21.911], [7.495, 1.872, 21.911], [8.775, 4.134, 21.911], [10.056, 6.396, 21.911], [5.817, 8.658, 21.911], [7.098, 10.92, 21.911], [10.254, 1.872, 21.911], [6.016, 4.134, 21.911], [7.296, 6.396, 21.911]]}, "notes_on_the_results": {"warnings": ["The ceramic's highest atom, from which the height is taken, is one O that stands 0.20 Å higher than the top of the bare face. It needn't have risen alone."]}, "run_times": ["search of a film's placings with PET-MAD (128 atoms): 121 s on 16 vCPUs (AMD EPYC).", "r²SCAN+rVV10 relaxation of a slab, 5 runs (56 to 128 atoms): 28 to 836 s each on 16 vCPUs (AMD EPYC).", "r²SCAN+rVV10 levels of a slab (128 atoms): 129 s on 16 vCPUs (AMD EPYC)."]}